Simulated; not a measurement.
{"step": "CH3N* → CH3* + N*", "face": "NiSi(111)", "about": "Part of a network of reactions for the thermal atomic layer deposition of NiSi on itself. The slab was cut from the crystal at rev-vdW-DF2's lattice (a = 5.156, b = 3.364, c = 5.600 Å), and is 8.2 Å thick, with its lowest 57% of atoms held and Ni and Si outermost. In rev-vdW-DF2 it had the lowest surface energy, by only 1 to 3%, of 39 endings of 9 low-index faces that aren't polar, each in its smallest cell, at chemical potentials midway between those of the film's equilibria with its two neighbouring solids. In rev-vdW-DF2's tests of this slab with Cl, CO and an adatom, a finer k-mesh than the energies' moved an energy of adsorption by up to 0.01 eV (0.8%), a wider cell (where the site was the same) by 0.009 eV (0.7%), and more held layers by 0.03 eV (2.3%), where the percentages are of those energies' mean size.", "method": "Plane-wave PAW DFT in our DFT code. rev-vdW-DF2 made the structures and vibrations, from starts that learned potentials proposed, and r²SCAN+rVV10, optB88-vdW and RPBE are single points on those structures. optB88-vdW is close kin to rev-vdW-DF2, so their agreement shows little, and RPBE has no dispersion, so it binds large fragments too weakly. A star marks what is adsorbed. Each fragment is alone in its cell on a clean face, where a film that grows is crowded and rough. Energies are electronic, with no zero-point energy unless they say so. The slab is Ni42Si48, with its lowest 51 atoms held, in a cell of 1.16 nm² by 25 Å, with a dipole correction. Its k-mesh is 2×2 shifted for structures and 3×3 shifted for energies, which are extrapolated from a Gaussian smearing of 0.2 eV. Each energy had a search for lower electronic states. rev-vdW-DF2's also tested for a magnet, and the other methods have spin only where it found one. Wavenumbers are with the slab held still, so by the reduced mass the stretch of a bond to one of its atoms is too low, by up to about half where that atom is much the lighter. Reactants and products are each at their lowest found, and apart, from runs that aren't among those timed here. Atoms count as bonded within 1.22 times the sum of their covalent radii plus 0.1 Å, and hollows of different stacking aren't told apart.", "search": "The learned potential PET-MAD began 18 scans and 40 guesses with the bonds half made, and refined the lowest, which it also tried at 24 other places. Another learned potential climbed from 32 copies of the lowest tops. DFT tried 3 of the lowest paths, and a lower one may exist. Moves between sites and conformers are taken to be faster than the step. One calculator jumped between all these structures, which is the likely cause of any warning on its trajectory's energy.", "known_errors": ["Against 15 barriers of small molecules on Ru, Rh, Ir and NiAl, derived from measurements (three are those of functionals that match molecular beams, one of them RPBE), the mean absolute error was 0.41 eV (46% of the mean size) in rev-vdW-DF2, 0.50 (55%) in r²SCAN+rVV10, 0.35 (39%) in optB88-vdW and 0.16 (18%) in RPBE. On average rev-vdW-DF2 put the 7 from the gas 0.56 eV (77%) too low, the 5 splittings on the surface 0.29 eV (31%) too low and the 3 recombinations 0.28 eV (22%) too high. In rev-vdW-DF2, 29 differences between them of over 0.2 eV (0.87 on average) were 58% off, and 86% had the right sign. So rev-vdW-DF2 missed our pass mark (0.2 eV and 25%, with differences under 50% off and 85% right in sign). RPBE met it. Trends between faces are barely tested. No measured case had a halogen, a precursor or a large ligand, or was on Mo or a silicide.", "A random 162 steps were searched again on PET-MAD alone, about three times as hard and from another seed. In rev-vdW-DF2 its top was over 0.1 eV lower (about 14% of a typical barrier) in 24, and that much higher in 11. Only 10 of the lower ones were converged saddles that lead to the products, and those were at most 0.5 eV lower.", "As a test of the program alone, VASP made r²SCAN+rVV10 single points on the same structures for 1099 steps of smaller fragments without spin. Its barriers differed from our DFT code's by a mean 0.004 eV (0.6% of their mean size), and by at most 0.03."], "outcome": "The top is a saddle that was converged on DFT's forces, with a negative curvature along its mode. DFT relaxations from its two sides gave the structures before and after it. Those could stop at 0.05 eV/Å, so either may be a shelf and no true minimum.", "top_above_the_reactants_eV": {"rev-vdW-DF2": 2.15, "r²SCAN+rVV10": 2.29, "optB88-vdW": 2.15, "RPBE": 2.16, "range": "0.14 eV, 6% of their mean size (0.14 eV without RPBE)"}, "reaction_energy_eV": {"rev-vdW-DF2": -0.44, "r²SCAN+rVV10": -0.57, "optB88-vdW": -0.48, "RPBE": -0.49, "range": "0.13 eV, 26% of their mean size (0.13 eV without RPBE)", "signs": "agree"}, "rates": {"about": "By transition-state theory, at kT/h over the highest in free energy of the top and the two sides, with no tunnelling, diffusion or count of equivalent paths. Where two fragments meet, a constant is per site, and is to be multiplied by both coverages. The adsorbate's atoms vibrate harmonically on a rigid slab, with imaginary modes and those under 50 cm⁻¹ raised to that, which understates the entropy of what is loosely bound.", "°C": [200, 300, 400], "forward": {"rev-vdW-DF2_zero_point_change_to_the_top_eV": -0.12, "rev-vdW-DF2_prefactor_over_the_top_at_300_°C_per_s": "1.2e+13", "log10_rate_constant_per_s": {"rev-vdW-DF2": [-8.7, -4.8, -2.1], "r²SCAN+rVV10": [-10.1, -6.0, -3.1], "optB88-vdW": [-8.6, -4.8, -2.0], "RPBE": [-8.7, -4.9, -2.1], "range": [1.5, 1.2, 1.1], "range_without_RPBE": [1.5, 1.2, 1.1]}}, "backward": {"rev-vdW-DF2_zero_point_change_to_the_top_eV": -0.04, "rev-vdW-DF2_prefactor_over_the_top_at_300_°C_per_s": "7.4e+12", "log10_rate_constant_per_s": {"rev-vdW-DF2": [-14.4, -9.6, -6.2], "r²SCAN+rVV10": [-17.2, -11.9, -8.2], "optB88-vdW": [-14.8, -9.9, -6.5], "RPBE": [-14.9, -10.0, -6.6], "range": [2.8, 2.3, 2.0], "range_without_RPBE": [2.8, 2.3, 2.0]}}}, "in_rev-vdW-DF2": {"apart": {"CH3N*": "N to 2 Si", "CH3*": "C to 1 Si", "N*": "N to 3 Si"}, "along_the_path": {"before": {"eV_against_the_top_on_the_structures_mesh": -1.79, "parting_C1–N5_Å": 1.48, "bonded": "N to 3 Si"}, "top": {"eV_against_the_top_on_the_structures_mesh": 0.0, "parting_C1–N5_Å": 2.07, "bonded": "C to 1 Si; N to 3 Si"}, "after": {"eV_against_the_top_on_the_structures_mesh": -1.86, "parting_C1–N5_Å": 2.84, "bonded": "C to 1 Si; N to 3 Si"}}, "at_the_top": {"bonds_to_the_slab_Å": {"C1–Si(s)": [2.36], "N5–Si(s)": [1.8, 1.9, 1.94]}, "own_bonds_Å": {"C1–H2": 1.1, "C1–H3": 1.09, "C1–H4": 1.09}, "bader_charge_e": -1.79, "bader_charges_e": {"C1": -0.13, "H2": 0.05, "H3": 0.06, "H4": 0.06, "N5": -1.84}, "work_function_eV": {"clean": 4.92, "with_it": 4.58}, "largest_move_of_a_slab_atom_Å": 0.23, "wavenumbers_cm-1": "562i 108 127 219 253 426 559 700 779 1084 1350 1387 2948 3082 3139", "structure_Å": "C1 0.00 0.00 2.06; H2 0.52 0.97 2.02; H3 -1.04 0.07 2.38; H4 0.59 -0.75 2.59; N5 -0.12 -1.36 0.52; Si(s) -0.32 0.36 -0.24; Si(s) -1.46 -2.40 -0.42; Si(s) 1.45 -1.70 -0.29"}}, "run_times": ["a search for a fragment's poses with the learned potential PET-MAD (95 atoms): 240 s on 16 vCPUs (AMD EPYC).", "a search for a step's saddles with the learned potential PET-MAD (95 atoms): 1,537 s on 16 vCPUs (AMD EPYC).", "rev-vdW-DF2 search for a saddle and its ends in our DFT code, with the learned potential PET-MAD choosing the steps (95 atoms): 1,045 s on 16 vCPUs (AMD EPYC).", "rev-vdW-DF2 relaxation of a slab in our DFT code (90 atoms): 40 s on 16 vCPUs (AMD EPYC).", "rev-vdW-DF2 single point on a slab in our DFT code, with a search for lower electronic states, 3 runs (90 to 95 atoms): 27 to 445 s each on 16 vCPUs (AMD EPYC).", "r²SCAN+rVV10 single point on a slab in our DFT code, with a search for lower electronic states, 2 runs (90 to 95 atoms): 126 to 219 s each on 16 vCPUs (AMD EPYC).", "optB88-vdW single point on a slab in our DFT code, with a search for lower electronic states, 2 runs (90 to 95 atoms): 44 to 69 s each on 16 vCPUs (AMD EPYC).", "RPBE single point on a slab in our DFT code, with a search for lower electronic states, 2 runs (90 to 95 atoms): 29 to 63 s each on 16 vCPUs (AMD EPYC).", "searches for saddles and their ends with a learned potential, and not DFT (95 atoms): 18 s on one shared H100.", "rev-vdW-DF2 force constants of an adsorbate by finite differences in our DFT code (95 atoms): 597 s on 16 vCPUs (AMD EPYC)."]}